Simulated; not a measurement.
{"formula": "Fr4AtBr3", "space_group": "Cmmm", "property": "spin–orbit splittings at the band edges", "method": {"name": "r²SCAN with spin–orbit coupling", "program": "dft", "known_error": "In our tests on 11 semiconductors with no atom heavier than tellurium, r²SCAN's split-off energies were typically 5% under the measured ones (in Carrier and Wei, arXiv:cond-mat/0403409), while its gaps are usually too narrow, and its spin splittings have had only one test against measurement (Sakano et al., arXiv:1205.3005)."}, "notes": ["The bands, and so the gap, were made self-consistent with spin–orbit coupling, with no atom moved.", "The crystal has an inversion, which with time reversal keeps every level twofold, so no band's spins are split.", "The remaining notes are on the crystal's structure and ground state.", "Nearly all the compounds of At and Fr from which the hull is built are copies of like elements' compounds, so a missing competing phase is likelier than usual.", "Spin–orbit coupling, left out unless a result names it, is strong in At. In our r²SCAN tests it raised four astatides' formation energies by 0.2 eV per At atom, lowered KAtF₄'s by as much, and narrowed the astatides' gaps by up to 0.9 eV.", "The gap in r²SCAN+rVV10 is typically 20 to 30% too narrow, by our tests.", "With spin–orbit coupling a gap in r²SCAN+rVV10 is usually too narrow, so it needn't be nearer the real one than the gap without."], "structure": {"cell": {"a": 10.65, "b": 15.058, "c": 5.318}, "sites": [["Fr", "4g", 0.2335, 0, 0], ["Fr", "4j", 0, 0.2421, 0.5], ["At", "2c", 0.5, 0, 0.5], ["Br", "2d", 0, 0, 0.5], ["Br", "4e", 0.25, 0.25, 0]], "relaxed_in": "r²SCAN+rVV10", "starting_structure": "a guess, made by putting other elements into another crystal's structure, with its cell estimated from like compounds, by learned potentials and a fit to DFT's volumes"}, "values": {"r²SCAN_gap_without_the_coupling_eV": 3.76, "r²SCAN_gap_with_the_coupling_eV": 3.06, "valence_top_at": "Γ", "conduction_bottom_at": "Γ", "valence_spin_splitting_meV": 0, "valence_spin_splitting_coefficient_α_eV_Å": 0, "conduction_spin_splitting_meV": 0, "conduction_spin_splitting_coefficient_α_eV_Å": 0}, "ground_state": {"method": "r²SCAN+rVV10", "program": "dft", "energy_above_hull_meV_per_atom": 67, "magnetic_order": "none"}, "notes_on_the_results": {"notes": ["Without the coupling, the valence edge at Γ has three levels within 169 meV. With it, the second pair of levels there lies 220 meV lower than the first, and the third 1.05 eV lower. The closest fit to one threefold level has a split-off energy of 926 meV. That doesn't count as a value, since without the coupling another level lies 469 meV lower, and the coupling here may be strong enough to mingle the two.", "Without the coupling, the conduction edge isn't a threefold level that lies clear of the other bands, so it gets no split-off energy."]}, "run_times": {"this_property": ["r²SCAN single point, 2 runs (8 atoms): 13 s (32 k-points) and 32 s (96 k-points) on 4 vCPUs (Intel Xeon).", "r²SCAN single point with band energies, 2 runs (8 atoms, 32 k-points): 17 s (bands at 4 k-points) and 40 s (bands at 48 k-points) on 4 vCPUs (Intel Xeon).", "r²SCAN+SOC single point with band energies (8 atoms, 32 k-points, with a search for the band edges over many further k-points): 4.3 min on 16 vCPUs (Intel Xeon).", "Together these used 76 vCPU-minutes."]}}